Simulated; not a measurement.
{"formula": "Na2Pd3Pb2", "space_group": "R-3m", "property": "band gap", "method": {"name": "HSE06, without phonons or spin–orbit coupling", "program": "dft", "known_error": "In our tests HSE06 closed several narrow gaps, of up to 0.3 eV, and an optical one of 0.75 eV. A zero can also be false where the real crystal has a lower symmetry."}, "structure": {"cell": {"a": 4.704, "c": 22.437}, "sites": [["Na", "6c", 0, 0, 0.1358], ["Pd", "3a", 0, 0, 0], ["Pd", "6c", 0, 0, 0.2793], ["Pb", "6c", 0, 0, 0.4025]], "relaxed_in": "r²SCAN", "starting_structure": "a calculated one from the Alexandria database"}, "values": {"band_gap_eV": 0.0, "band_gap_with_spin_orbit_eV": null}, "ground_state": {"method": "r²SCAN", "program": "dft", "energy_above_hull_meV_per_atom": 21, "band_gap_eV": 0.0, "band_gap_with_spin_orbit_eV": 0.0, "magnetic_order": "none"}, "notes_on_the_results": {"notes": ["HSE06 with spin–orbit coupling wasn't run, since so plain a metal would have no gap with it either."]}, "run_times": {"this_property": ["HSE06 single point with band energies (7 atoms, 108 k-points, bands at 9 k-points): 19 s on 16 vCPUs (Intel Xeon)."]}}